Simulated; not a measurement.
{"fragment": "SiH3SiH2", "formula": "Si2H5", "covered_by": "PF3*, 2 in the cell, or 1.8 a nm²", "face": "CoSi₂(111)", "about": "Part of a network of reactions for the thermal atomic layer deposition of CoSi2 on itself. The slab was cut from the crystal at rev-vdW-DF2's lattice (a = 5.349 Å), and is 10.7 Å thick, with its lowest 50% of atoms held and Si outermost. In rev-vdW-DF2 it had the lowest surface energy of 18 endings of 9 low-index faces that aren't polar, each in its smallest cell, at chemical potentials midway between those of the film's equilibria with its two neighbouring solids. In rev-vdW-DF2's tests of this slab with Cl, CO and an adatom, a finer k-mesh than the energies' moved an energy of adsorption by up to 0.02 eV (1.6%), a wider cell (where the site was the same) by 0.01 eV (1.2%), and more held layers by 0.09 eV (7.5%), where the percentages are of those energies' mean size.", "method": "Plane-wave PAW DFT in our DFT code. rev-vdW-DF2 made the structures and vibrations, from starts that learned potentials proposed, and r²SCAN+rVV10, optB88-vdW and RPBE are single points on those structures. optB88-vdW is close kin to rev-vdW-DF2, so their agreement shows little. RPBE has no dispersion, so it binds large fragments too weakly, to the slab and to each other. A star marks what is adsorbed. Energies are electronic, with no zero-point energy unless they say so. PET-MAD ran with D3 dispersion. The slab is Co36Si72, with its lowest 54 atoms held, in a cell of 1.12 nm² by 27.5 Å, with a dipole correction. Its k-mesh is 2×2 shifted for structures and 3×3 shifted for energies, which are extrapolated from a Gaussian smearing of 0.2 eV. Each energy had a search for lower electronic states. rev-vdW-DF2's also tested for a magnet, and the other methods have spin only where it found one. In a bond or a structure the slab's atoms are marked (s) and the layer's (l), and z is from the slab's highest atom under the layer alone. Atoms count as bonded within 1.22 times the sum of their covalent radii plus 0.1 Å, and hollows of different stacking aren't told apart. Wavenumbers are with the slab held still, so by the reduced mass the stretch of a bond to one of its atoms is too low, by up to about half where that atom is much the lighter. The layer is held still too, so the stretch of a heavy atom's bond to one of its light atoms can be several times too low. The layer's copies are spectators, and whatever the equation names is added to them. Every structure has that same count, which stay whole on the slab but are arranged anew, and its energy is taken against the layer alone, as its own search arranged it, which needn't be the lowest way. What is added can squeeze the spectators into the rest of a small cell, which can cost more than on a wide face at this coverage. Only a metal atom that is added, bare or in a complex, may bond to spectators, and not if one of its ligands is their like. Any other bond to one counts as another species, and so as another step. Whether such a layer would form, or last at a process's temperature, isn't tested here.", "the_layer_alone_in_rev-vdW-DF2": {"copies_by_their_bonds": {"P to 1 Co": 2}}, "known_errors": ["Against 9 binding energies of H, O and small molecules on Ru, Rh and Ir, derived from measurements, the mean absolute error was 0.33 eV (29% of the mean size) in rev-vdW-DF2, 0.49 (43%) in r²SCAN+rVV10, 0.33 (29%) in optB88-vdW and 0.29 (25%) in RPBE. In rev-vdW-DF2, all of them were too strong. RPBE's error is mostly that of NH₃ and two alkanes, which it binds too weakly or not at all. In rev-vdW-DF2, 7 differences between them of over 0.2 eV (0.61 on average) were 25% off, and 100% had the right sign. So rev-vdW-DF2 missed our pass mark (0.2 eV and 25%, with differences under 50% off and 85% right in sign). Trends between faces are barely tested. No measured case had a halogen, a precursor or a large ligand, or was on Mo or a compound.", "That check is of clean faces. Among spectators only two values were checked, water's binding among O on Ru and CO's barrier to burning among O on Rh (with 0.44 of a layer, against the measured 0.5), and the mean absolute error was 0.18 eV (20% of the mean size) in rev-vdW-DF2, 0.33 (37%) in r²SCAN+rVV10, 0.18 (21%) in optB88-vdW and 0.27 (30%) in RPBE. These are too few for a pass.", "A lower arrangement may exist. A fragment that is no step's reactant has seldom had such a start.", "Of 161 random states and tops on covered faces, a search twice as long from another seed found one lower by over 0.1 eV for 29 (18%), by 1.12 eV at most, and only a higher one for 25. It found one for 1 of the 2 that had none.", "In 14 random cases with no spin in the narrower cells, VASP's r²SCAN+rVV10 gave the saddles' heights over their two ends within 0.008 eV of this program's on average (1.0% of their mean size), and 0.04 eV at worst."], "search": "The learned potential PET-MAD relaxed 65 starts, and then 32 changes to the lowest. One more had DFT's state on the clean face, held while the spectators settled. Some were set aside, as it broke up (4 starts). Another learned potential relaxed the lowest again. DFT relaxed 6 of the proposed structures.", "reaction": "2 SiH4(g) → SiH3SiH2* + 1.5 H2(g)", "its_energy_eV": {"covered": {"rev-vdW-DF2": -0.87, "r²SCAN+rVV10": -1.09, "optB88-vdW": -0.77, "RPBE": -0.17, "range": "0.92 eV, 127% of their mean size (0.32 eV without RPBE)", "signs": "agree"}, "clean": {"rev-vdW-DF2": -1.31, "r²SCAN+rVV10": -1.72, "optB88-vdW": -1.04, "RPBE": -0.53}}, "rise_from_the_clean_face_eV": {"rev-vdW-DF2": 0.44, "r²SCAN+rVV10": 0.64, "optB88-vdW": 0.27, "RPBE": 0.37, "range": "0.37 eV, 86% of their mean size (0.37 eV without RPBE)", "signs": "agree"}, "in_rev-vdW-DF2": {"bonded": "Si to 1 Co and 1 Si; H to 1 Si", "bonded_on_the_clean_face": "Si to 1 Co and 1 Si (×2); H to 1 Co and 1 Si", "bonds_to_the_slab_Å": {"Si1–Co(s)": [2.27], "Si1–Si(s)": [2.5], "H2–Si(s)": [1.75]}, "own_bonds_Å": {"Si1–H2": 1.66, "Si1–H3": 1.51, "Si1–Si4": 2.36, "Si4–H5": 1.49, "Si4–H6": 1.49, "Si4–H7": 1.49}, "bader_charge_e": -0.08, "bader_charges_e": {"Si1": 1.05, "H2": -0.67, "H3": -0.62, "Si4": 2.05, "H5": -0.64, "H6": -0.63, "H7": -0.64}, "work_function_eV": {"the_layer_alone": 5.28, "with_it": 4.94}, "wavenumbers_cm-1": "36 65 103 126 185 242 359 432 473 485 687 702 825 895 902 1039 1424 2067 2144 2161 2172", "to_the_nearest_spectators_Å": ["H6–F(l) 2.90", "H7–F(l) 3.08"], "structure_Å": "Si1 0.00 0.00 1.71; H2 -0.17 1.65 1.75; H3 1.34 0.02 2.40; Si4 -1.70 -0.41 3.30; H5 -1.19 -0.03 4.65; H6 -2.05 -1.86 3.28; H7 -2.90 0.41 2.97; Co(s) -0.10 -0.44 -0.51; Si(s) -0.11 1.82 0.01; F(l) -4.60 -3.05 2.60; F(l) -5.78 1.46 2.58"}, "doubts": ["Some of these results are doubtful; see the notes after them."], "notes_on_the_results": {"doubts": ["In rev-vdW-DF2 1 of 6 starts of SiH3SiH2* didn't stay as they were. The lowest of those became SiH2SiH2* + H*, 0.10 eV below the given state, which may be short-lived.", "SiH3SiH2* on the clean face is 0.34 eV higher in rev-vdW-DF2 in the lowest pose found with no bond past the usual limit."]}, "run_times": ["a search for a fragment's layers with the learned potential PET-MAD (144 atoms): 6,274 s on 16 vCPUs (AMD EPYC).", "anneals by molecular dynamics, and relaxations with a learned potential, and not DFT (116 atoms): 152 s on one shared H100.", "relaxations with a learned potential, and not DFT, 2 runs (116 to 123 atoms): 1 s each on one shared H100.", "rev-vdW-DF2 relaxation of a slab in our DFT code, 8 runs (116 to 123 atoms): 50 to 179 s each on 16 vCPUs (AMD EPYC, Intel Xeon).", "rev-vdW-DF2 single point on a slab in our DFT code, with a search for lower electronic states, 3 runs (116 to 123 atoms): 21 to 415 s each on 16 vCPUs (AMD EPYC).", "a search for a fragment's poses with the learned potential PET-MAD (115 atoms): 325 s on 16 vCPUs (AMD EPYC).", "a search for a fragment's poses among spectators with the learned potential PET-MAD (123 atoms): 745 s on 16 vCPUs (Intel Xeon).", "a search for spectators' places around a held fragment with the learned potential PET-MAD (123 atoms): 282 s on 16 vCPUs (Intel Xeon).", "r²SCAN+rVV10 single point on a slab in our DFT code, with a search for lower electronic states, 2 runs (116 to 123 atoms): 156 to 209 s each on 16 vCPUs (AMD EPYC).", "optB88-vdW single point on a slab in our DFT code, with a search for lower electronic states, 2 runs (116 to 123 atoms): 73 to 100 s each on 16 vCPUs (AMD EPYC, Intel Xeon).", "RPBE single point on a slab in our DFT code, with a search for lower electronic states, 2 runs (116 to 123 atoms): 58 to 143 s each on 16 vCPUs (AMD EPYC, Intel Xeon).", "rev-vdW-DF2 force constants of an adsorbate by finite differences in our DFT code, 2 runs (123 atoms): 245 to 336 s each on 16 vCPUs (AMD EPYC)."]}